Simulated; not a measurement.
{"formula": "CoGa2Al", "space_group": "Cmcm", "property": "surface energy and work function", "of": {"face": "(1 1 0)", "termination": "Al, with Co at 0.82 Å beneath it as cut"}, "method": {"name": "r²SCAN on a slab", "program": "dft", "known_error": "In our r²SCAN tests on four faces of Fe and Ni, work functions were 0.25 to 1.0 eV too low, and Fe's mean surface energy matched measurement; other magnets' are untested."}, "notes": ["The slab was started in the crystal's magnetic order, and no other was tried at the face.", "The surface stress is rough: in our test on one face of a metal, it went from 0.8 to 1.9 N/m with the mesh and the thickness.", "The moments are sizes, for each element's outermost atoms, however deep those lie. Each is within a sphere whose radius is about 0.4 of its atom's shortest bond, so a change in that bond at the face changes the value by that alone.", "The cut isn't flat, but goes round some atoms.", "The cut breaks 20.9 Ga–Al (2.83 to 2.90 Å), 15.7 Ga–Ga (2.61 to 3.06 Å), 10.4 Co–Ga (2.44 Å), 5.2 Al–Al (3.06 Å) and 5.2 Co–Al (2.49 Å) bonds per nm², for the two new faces together.", "The slab is bare and stoichiometric. A learned potential (PET-OMat) chose its cut and starting positions, from which r²SCAN relaxed it. A reconstruction may have been missed, and no other thickness was tried.", "The remaining notes are on the crystal's structure and ground state.", "r²SCAN puts the magnetic metals Cr, Fe and Co too low in energy beside many of their compounds, so one that has been made can seem unstable, most of all where that element is among its competing phases.", "r²SCAN can give a metal moments that are too large, or that the real one lacks, and can choose the wrong order."], "values": {"surface_energy_J_per_m2": 1.22, "work_function_eV": 4.36, "tensile_surface_stress_averaged_over_directions_N_per_m": 1.1, "outer_atoms_move_out_from_slab_middle_A": {"Al": -0.39}, "moment_within_spheres_of_topmost_atoms_μB": {"Co": 0.4}, "their_moment_within_spheres_in_the_crystal_μB": {"Co": 0.65}}, "structure": {"cell": {"a": 3.064, "b": 9.016, "c": 8.043}, "sites": [["Co", "4c", 0, 0.235, 0.25], ["Ga", "8f", 0, 0.3619, 0.5395], ["Al", "4c", 0, 0.9522, 0.25]], "relaxed_in": "r²SCAN", "starting_structure": "a calculated one from the Alexandria database", "slab": {"atoms": 32, "thickness_A": 11.6, "surface_cell": {"a": 4.76, "b": 8.04, "gamma": 90.0}}}, "ground_state": {"method": "r²SCAN", "program": "dft", "energy_above_hull_meV_per_atom": 87, "magnetic_order": "antiferromagnetic"}, "run_times": {"this_property": ["The learned potential PET-OMat, first guess at the structure, which DFT may not use (8 atoms): 9 s on 4 vCPUs (AMD EPYC).", "The learned potential PET-OMat, screening and relaxations of candidate slabs, 3 runs (at most 96 atoms): from 29 s (1 face) to 4.5 min (13 faces) on 16 vCPUs (AMD EPYC), summing to 5.7 min.", "r²SCAN relaxation in a fixed cell (32 atoms, 40 k-points, spin-polarised, cell with vacuum, 6 steps): 8 s on one H100 GPU.", "r²SCAN relaxation in a fixed cell (16 atoms, 144 k-points, spin-polarised, cell with vacuum, 4 steps): 64 s on 16 vCPUs (AMD EPYC).", "r²SCAN relaxation in a fixed cell (24 atoms, 60 k-points, spin-polarised, cell with vacuum, 6 steps): 5.9 min on 4 vCPUs (Intel Xeon 6975P-C).", "r²SCAN single point (32 atoms, 84 k-points, spin-polarised, cell with vacuum): 7 s on one H100 GPU.", "r²SCAN single point, 5 runs (spin-polarised): from 2.9 min (8 atoms, 2,916 k-points) to 11 min (24 atoms, 126 k-points, cell with vacuum) on 4 vCPUs (Intel Xeon), summing to 31 min.", "Together these used 4.2 vCPU-hours and 15 s of an H100.", "These runs were for 3 cuts of its faces together."]}}